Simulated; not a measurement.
{"formula": "Pb2BrCl3", "space_group": "P3m1", "property": "refractive index and optical absorption", "method": {"name": "r²SCAN with spin–orbit coupling, by independent particles, with the shift that would give HSE06's gap without the coupling, and without excitons, local fields or phonons", "program": "dft", "known_error": "In our tests it missed 15 measured gaps of compounds of Tl, Pb or Bi by 0.4 eV on average, mostly too low, and eight refractive indices were 4% too high."}, "notes": ["Each transition is smeared by 0.1 eV, which limits how well an onset is placed.", "Local fields would lower the index and the absorption most for light polarised perpendicular to its layers. In our tests on four layered semiconductors, that index less the one within the layers was 0.2 to 0.6 too high, so a large birefringence may be half the real one, and a small one many times too small or of the wrong sign.", "In our tests on five halides of Tl or Pb, HSE06's gap with the coupling was 0.4 to 1.0 eV narrower than the measured one.", "The remaining notes are on the crystal's structure and ground state.", "Without spin–orbit coupling, the gap in r²SCAN+rVV10 of a halide of Tl or Pb is typically about 10% too narrow.", "With spin–orbit coupling a gap in r²SCAN+rVV10 is usually too narrow, so it needn't be nearer the real one than the gap without."], "caution": "The crystal's structure or ground state is in some doubt; see the notes after the results.", "values": {"refractive_index_at_long_wavelengths": 2.12, "electronic_permittivity": 4.5, "refractive_index_at_589_nm": 2.23, "refractive_index_at_589_nm_by_polarisation": {"across c": 2.27, "along c": 2.12}, "birefringence_at_long_wavelengths": 0.13, "birefringence_at_589_nm": 0.151, "abbe_number": 14, "onset_of_direct_absorption_at_1_per_μm_eV": 3.27, "onset_above_band_gap_eV": 0.22, "onset_of_direct_absorption_at_10_per_μm_eV": 3.91, "direct_absorption_at_589_nm_per_μm": 0, "efficiency_of_an_ideal_solar_cell_0.5_μm_thick_by_direct_absorption_percent": 2.2}, "structure": {"cell": {"a": 4.373, "c": 22.906}, "sites": [["Pb", "1a", 0, 0, 0], ["Pb", "1a", 0, 0, 0.2429], ["Pb", "1b", "1/3", "2/3", 0.4805], ["Pb", "1b", "1/3", "2/3", 0.7235], ["Br", "1a", 0, 0, 0.7975], ["Br", "1c", "2/3", "1/3", 0.9263], ["Cl", "1a", 0, 0, 0.5442], ["Cl", "1b", "1/3", "2/3", 0.0634], ["Cl", "1b", "1/3", "2/3", 0.3063], ["Cl", "1c", "2/3", "1/3", 0.1796], ["Cl", "1c", "2/3", "1/3", 0.4179], ["Cl", "1c", "2/3", "1/3", 0.6604]], "relaxed_in": "r²SCAN+rVV10", "starting_structure": "a calculated one from the Open Quantum Materials Database"}, "ground_state": {"method": "r²SCAN+rVV10", "program": "dft", "energy_above_hull_meV_per_atom": 91, "magnetic_order": "none"}, "notes_on_the_results": {"notes": ["Every transition is moved up by 0.53 eV, which without the coupling would make the least direct gap 3.70 eV, as in HSE06. The coupling narrows r²SCAN's least direct gap by 0.53 eV, to 2.64 eV, which the shift makes 3.17 eV. It narrows r²SCAN's band gap by 0.56 eV, and the same change turns the 3.62 eV in HSE06 into 3.06 eV.", "The polarisations' onsets lie close together: their spread, from where one reaches 1 per μm to where all do, is 0.03 eV.", "Up to 10 eV, the mean ε₂, smoothed by 0.1 eV, has peaks of 5.2 at 4.7 eV and 7.0 at 7.0 eV.", "Sunlight (AM1.5G) offers 1.6 mA/cm² above the band gap of 3.06 eV, of which a film 500 nm thick on a mirror, with no reflection at its front, absorbs 0.9 by direct transitions. With only the radiative loss of a perfect absorber with that gap, a film's efficiency would be 2.2%.", "Without the coupling, by the same functional and shift, absorption would reach 1 per μm at 4.12 eV, which is 0.50 eV above its band gap of 3.62 eV; the spread between polarisations would be 0.56 eV; the index at 589 nm would be 2.15; the Abbe number would be 19.3; a film's efficiency would be 0.2%.", "The remaining notes are on the crystal's structure and ground state.", "The crystal's relaxation moved far from the starting structure.", "Another structure of this formula, one from Alexandria in space group C2/m, lies 10 meV per atom below the crystal."]}, "run_times": {"this_property": ["r²SCAN single point, 2 runs (12 atoms): 10 s (27 k-points) and 20 s (144 k-points) on 4 vCPUs (Intel Xeon).", "r²SCAN single point with band energies, 2 runs (12 atoms, 27 k-points): 15 s (bands at 16 k-points) and 25 s (bands at 33 k-points) on 4 vCPUs (Intel Xeon).", "HSE06 single point with band energies (12 atoms, 25 k-points, bands at 6 k-points): 32 s on 16 vCPUs (AMD EPYC).", "r²SCAN+SOC single point with band energies (12 atoms, 27 k-points, with a search for the band edges over many further k-points): 12 s on 16 vCPUs (Intel Xeon).", "r²SCAN+SOC single point with independent-particle optics (12 atoms, 36 k-points, 2,304-point k-mesh for the optics, 244 bands): 17 min on 16 vCPUs (Intel Xeon).", "r²SCAN single point with independent-particle optics (12 atoms, 36 k-points, 2,304-point k-mesh for the optics, 122 bands): 98 s on 16 vCPUs (Intel Xeon).", "r²SCAN single point with independent-particle optics (12 atoms, 98 k-points, 122 bands, k·p interpolation between the k-points): 82 s on 4 vCPUs (Intel Xeon).", "Together these used 5.3 vCPU-hours."]}}